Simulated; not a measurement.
{"formula": "K3Bi3NpS8", "space_group": "R-3m", "property": "Bader charges", "method": {"name": "r²SCAN+rVV10, with Bader's analysis of the density", "program": "our DFT code", "known_error": "In our tests on over 100 crystals, our DFT code's and VASP's mean charges of an element differed by 0.01 e in the median, and by about 0.3 e at most, in perchlorates, where our DFT code's match a calculation with all the electrons."}, "notes": ["A Bader charge is not an oxidation state: in a salt it's usually smaller, and in an alloy it also counts how the atoms share the space.", "Our own script averages the atoms' charges, and gives any maximum of the density on a bond between two like atoms of a non-metal or metalloid to those atoms.", "The values leave out spin–orbit coupling.", "The remaining notes are on the crystal's structure and ground state.", "A partly filled 5f shell has several states in r²SCAN, and a calculation can end in one that is up to 0.1 eV per atom above the lowest, with another gap and another ranking of the magnetic orders.", "The ground state's moments on neptunium are the spins alone, without the orbital moments that spin–orbit coupling brings. The real moments on neptunium, and their order, may be quite different, or they may vanish.", "r²SCAN puts the filled 5f levels of neptunium too high and the empty ones too low, so the real gap may be much wider than r²SCAN's.", "With spin–orbit coupling a gap in r²SCAN+rVV10 is usually too narrow, so it needn't be nearer the real one than the gap without.", "r²SCAN+rVV10 can choose the wrong magnetic order, or give one to a crystal that really has none."], "caution": "The crystal's structure or ground state is in some doubt; see the notes after the results.", "values": {"mean_charges_e": {"K": 0.82, "Bi": 1.39, "Np": 2.02, "S": -1.08}, "mean_basin_volumes_Å3": {"K": 21.5, "Bi": 22.1, "Np": 19.1, "S": 32.9}}, "structure": {"cell": {"a": 8.14, "c": 22.256}, "sites": [["K", "9d", 0.5, 0, 0.5], ["Bi", "9e", 0.5, 0, 0], ["Np", "3a", 0, 0, 0], ["S", "6c", 0, 0, 0.2622], ["S", "18h", 0.1599, 0.8401, 0.0675]], "relaxed_in": "r²SCAN+rVV10", "starting_structure": "a calculated one from the Alexandria database"}, "ground_state": {"method": "r²SCAN+rVV10", "program": "our DFT code", "energy_above_hull_meV_per_atom": 2, "magnetic_order": "antiferromagnetic"}, "notes_on_the_results": {"notes": ["The basins leave out 3% of the cell, where the density is under 0.001 electrons per bohr³.", "The remaining notes are on the crystal's structure and ground state.", "The ground state's band edges weren't searched for again with spin–orbit coupling, so its gap with that may be too wide."]}, "run_times": {"this_property": ["Our DFT code, r²SCAN+rVV10 single point with Bader charges (30 atoms, 64 k-points, spin-polarised): 74 s on 16 vCPUs (AMD EPYC)."]}}